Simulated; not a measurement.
{"formula": "C11H9AgClN3S", "space_group": "P-1", "property": "Bader charges", "method": {"name": "r²SCAN+rVV10, with Bader's analysis of the density", "program": "our DFT code", "known_error": "In our tests on over 100 crystals, our DFT code's and VASP's mean charges of an element differed by 0.01 e in the median, and by about 0.3 e at most, in perchlorates, where our DFT code's match a calculation with all the electrons."}, "notes": ["Sites are numbered by element in the order of the structure's list, and are given only where an element's atoms differ by 0.05 e or more.", "A Bader charge is not an oxidation state: in a salt it's usually smaller, and in an alloy it also counts how the atoms share the space.", "Our own script averages the atoms' charges, and gives any maximum of the density on a bond between two like atoms of a non-metal or metalloid to those atoms.", "The remaining notes are on the crystal's structure and ground state.", "r²SCAN+rVV10 puts Cu's and Ag's filled d levels too high, so such a compound's gap is typically 0.6 to 1.1 eV too narrow, and can close."], "structure": {"cell": {"a": 6.931, "b": 6.957, "c": 12.93, "alpha": 91.66, "beta": 104.81, "gamma": 107.17}, "sites": [["Ag", "2i", 0.2437, 0.1113, 0.1225], ["C", "2i", 0.0911, 0.5994, 0.7925], ["C", "2i", 0.1148, 0.609, 0.6921], ["C", "2i", 0.2088, 0.2061, 0.5564], ["C", "2i", 0.2775, 0.1948, 0.666], ["C", "2i", 0.3265, 0.6878, 0.9797], ["C", "2i", 0.3547, 0.2299, 0.4974], ["C", "2i", 0.3688, 0.7713, 0.344], ["C", "2i", 0.4177, 0.7244, 0.6198], ["C", "2i", 0.4337, 0.7559, 0.4541], ["C", "2i", 0.4391, 0.7323, 0.8121], ["C", "2i", 0.486, 0.2054, 0.7148], ["N", "2i", 0.2889, 0.6745, 0.8636], ["N", "2i", 0.3072, 0.7268, 0.523], ["N", "2i", 0.329, 0.6908, 0.7054], ["H", "2i", 0.0048, 0.5595, 0.6136], ["H", "2i", 0.0476, 0.456, 0.1802], ["H", "2i", 0.0471, 0.1977, 0.5189], ["H", "2i", 0.1691, 0.1772, 0.7151], ["H", "2i", 0.2083, 0.7664, 0.3063], ["H", "2i", 0.2297, 0.7703, 1.0031], ["H", "2i", 0.2849, 0.5351, 1.0039], ["H", "2i", 0.4665, 0.8075, 0.1997], ["H", "2i", 0.4924, 0.7672, 0.017], ["S", "2i", 0.3166, 0.2449, 0.3601], ["Cl", "2i", 0.0929, 0.1428, 0.902]], "relaxed_in": "r²SCAN+rVV10", "starting_structure": "a measured one from the Crystallography Open Database"}, "values": {"mean_charges_e": {"Ag": 0.46, "C": 0.28, "N": -1.33, "H": 0.09, "S": 0.28, "Cl": -0.66}, "charges_of_unlike_sites_e": {"C1": 0.42, "C2": 0.37, "C3": -0.01, "C4": -0.04, "C5": 0.3, "C6": -0.23, "C7": -0.03, "C8": 1.02, "C9": 0.46, "C10": 0.88, "C11": -0.04, "N1": -1.33, "N2": -1.27, "N3": -1.38, "H1": 0.15, "H2": 0.12, "H3": 0.09, "H4": 0.09, "H5": 0.07, "H6": 0.06, "H7": 0.07, "H8": 0.04, "H9": 0.09}, "mean_basin_volumes_Å3": {"Ag": 23.9, "C": 10.0, "N": 12.8, "H": 6.4, "S": 22.9, "Cl": 32.1}}, "ground_state": {"method": "r²SCAN+rVV10", "program": "our DFT code", "energy_above_hull_meV_per_atom": 262, "magnetic_order": "none"}, "run_times": {"this_property": ["Our DFT code, r²SCAN+rVV10 single point with Bader charges (52 atoms, 80 k-points): 59 s on 16 vCPUs (Intel Xeon)."]}}